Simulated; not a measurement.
{"formula": "NbNiRuPt", "space_group": "Pmmm", "property": "orbital make-up of the electronic states", "method": {"name": "r²SCAN, with Löwdin's projections of the states", "program": "our DFT code", "known_error": "In our tests on 61 crystals, our DFT code and VASP agreed within 0.05 eV on a centre and 1 point on a share nine times in ten, but another choice of orbitals often changes a share by 10 to 60% of itself, and typically moves a centre by 0.1 eV, or by 0.3 for an early metal's d and 0.7 for a metal's p."}, "notes": ["Our DFT code projects the states on free atoms' orbitals, made orthogonal by Löwdin's method, and our own script averages over energy, so counts and shares are approximate.", "A shell's centre is the mean energy of the middle 80% of its filled states, over all its element's atoms, and its marks are the means around their 10% and 90% points. Its count includes its share of the bonds, so a formally empty shell has one too.", "Energies are from the Fermi level, and states are counted down to −12 eV, or −17 for Nb 4d. A shell may have gaps between its marks, so its centre is a mean and needn't be a level. Weight in a distant band can pull a mark far out, and the centre too.", "Densities of states are of both spins, and are converged to about 5%, except beside narrow peaks and in dips. Those at the Fermi level are averaged over about 0.1 eV, so beside a steep edge they take in its tail.", "The rest of the states lies in shells that aren't named, such as most elements' outer s, or in no orbital, as between the atoms. Most metals' empty p shells aren't projected on, so their neighbours' counts and shares take in part of that weight.", "These states are calculated without spin–orbit coupling, which would split Pt 5d.", "The remaining notes are on the crystal's structure and ground state.", "r²SCAN can give a metal moments that are too large, or that the real one lacks, and can choose the wrong order."], "structure": {"cell": {"a": 3.716, "b": 3.769, "c": 4.028}, "sites": [["Nb", "1a", 0, 0, 0], ["Ni", "1g", 0, 0.5, 0.5], ["Ru", "1f", 0.5, 0.5, 0], ["Pt", "1d", 0.5, 0, 0.5]], "relaxed_in": "r²SCAN", "starting_structure": "a calculated one from the Alexandria database"}, "values": {"filled_shells": {"Nb 4d": {"electrons_per_atom": 4.1, "centre_eV": -3.5, "lower_mark_eV": -6.0, "upper_mark_eV": -1.1}, "Ni 3d": {"electrons_per_atom": 8.7, "centre_eV": -2.15, "lower_mark_eV": -4.2, "upper_mark_eV": -0.9}, "Ru 4d": {"electrons_per_atom": 7.4, "centre_eV": -2.75, "lower_mark_eV": -5.5, "upper_mark_eV": -0.7}, "Pt 5d": {"electrons_per_atom": 8.8, "centre_eV": -4.3, "lower_mark_eV": -5.8, "upper_mark_eV": -1.6}}, "states_at_the_fermi_level_per_eV_per_atom": 0.38, "mean_states_per_eV_per_atom_in_ranges_from_the_fermi_level": {"−1.5 to 0 eV": 1.0, "−0.3 to 0 eV": 0.44, "0 to 0.3 eV": 0.48, "0 to 1.5 eV": 0.75}, "shares_at_the_fermi_level_percent": {"Ru 4d": 33, "Ni 3d": 32, "Pt 5d": 15, "Nb 4d": 12, "the rest": 8}, "states_at_the_fermi_level_per_eV_per_atom_of_its_element": {"Nb 4d": 0.18, "Ni 3d": 0.48, "Ru 4d": 0.49, "Pt 5d": 0.23}}, "ground_state": {"method": "r²SCAN", "program": "our DFT code", "energy_above_hull_meV_per_atom": 17, "magnetic_order": "ferromagnetic"}, "notes_on_the_results": {"notes": ["Within 1.5 eV of the Fermi level the density of states, per eV and atom and averaged over about 0.1 eV, is highest (1.86) at the lower end of that range. Within 1.5 eV of the Fermi level it is lowest (0.38) at the Fermi level."]}, "run_times": {"this_property": ["Our DFT code, r²SCAN single point with density of states (4 atoms, 900 k-points, 4,896-point k-mesh for the density of states, spin-polarised): 31 s on 16 vCPUs (AMD EPYC)."]}}